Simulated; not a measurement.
{"formula": "MgCrIn5", "space_group": "P4/mmm", "property": "magnetocrystalline anisotropy and orbital moments", "method": {"name": "r²SCAN with spin–orbit coupling, in the projected form, by second variation, summed by tetrahedra", "program": "dft", "known_error": "On 20 ferromagnetic metals in our tests, given their measured structures and orders, it had the measured easy direction for 16 and the anisotropy constant within a factor of two for 10, but another order can reverse its sign. r²SCAN has no unique form for spins that can tilt. On 60 random magnets with small cells, in the DFT code but with smearing, older PAW data and coarser k-meshes, the spin–orbit part in its multicollinear form, which we trust less, differed from the projected form's by a median of 21%, and had the other sign for 6. In the projected form, second variation came within 10% of self-consistent runs for 56 of the 58 of those that had both."}, "notes": ["The anisotropy is for 0 K, and includes the dipolar energy. We haven't tested the orbital moments against measurements.", "An element's sites are numbered as they come in the structure.", "The remaining notes are on the crystal's structure and ground state.", "r²SCAN puts the magnetic metals Cr, Fe and Co too low in energy beside many of their compounds, so one that has been made can seem unstable, most of all where that element is among its competing phases.", "r²SCAN can give a metal moments that are too large, or that the real one lacks, and can choose the wrong order."], "caution": "Some of these results are doubtful; see the notes after them.", "structure": {"cell": {"a": 4.822, "c": 7.162}, "sites": [["Mg", "1a", 0, 0, 0], ["Cr", "1b", 0, 0, 0.5], ["In", "1c", 0.5, 0.5, 0], ["In", "4i", 0, 0.5, 0.2831]], "relaxed_in": "r²SCAN", "starting_structure": "a guess, made by putting other elements into a known structure and scaling its cell"}, "values": {"anisotropy_constant_MJ_per_m3": 0.09, "anisotropy_energy_meV_per_magnetic_atom": 0.094, "easy_axis": "c", "direction_is_clear_of_the_k_point_error": false, "spin_magnetisation_T": 0.28, "orbital_moments_μB": {"spins along c": {"Cr": -0.031, "In2": -0.004}, "spins along a": {"Cr": -0.022, "In2": -0.003}}}, "ground_state": {"method": "r²SCAN", "program": "dft", "energy_above_hull_meV_per_atom": 65, "magnetic_order": "ferromagnetic"}, "notes_on_the_results": {"notes": ["Spin–orbit coupling is added to the collinear state by second variation. In r²SCAN the spin moments within atomic spheres are Mg −0.05, Cr 3.74, In1 0.04 μB.", "The easy axis comes out as c. Spins at right angles to it, along a, cost 0.094 meV per magnetic atom more, so K = 0.090 MJ/m³, to within about 0.069 from the k-points and how they are summed. K is too near its error, so which direction is easier isn't settled.", "In meV per magnetic atom, the energy along a less that along c is made of +0.064 from spin–orbit coupling in second variation with smearing, +0.051 from removing the smearing and −0.021 from the dipolar fields between the atoms (without a sample's shape). Half the change in each element's spin–orbit energy is Mg +0.000, Cr +0.078, In −0.003. That splits what two elements cause together equally between them, and would add up to the first part if second order were exact. The shares leave out what removing the smearing adds, so they are at best a rough guide to which element causes the anisotropy.", "Orbital moments are means over a site's atoms, projected on orthogonalised (Löwdin) atomic orbitals, in second variation, and positive where parallel to the atom's spin.", "The anisotropy field 2|K|/M would be 0.83 T and the hardness 1.23, but no field, magnetic hardness or energy product is given as a value, since K's sign isn't settled.", "The dipolar part is summed over the spin density of the run without spin–orbit coupling. It leaves out each atom's field on itself, taking an atom to be all the points that lie nearest to it. With touching spheres as the atoms, it would be −0.023 meV per magnetic atom, in place of −0.021.", "In its projected form, r²SCAN sees the spin density only along the direction that is being tested, so a tilt of the spins away from that direction has no exchange field.", "The finest k-mesh has 1,728 points. The directions' energies are summed on it by tetrahedra, which have no smearing but converge more slowly with the k-mesh. The density, the spin and orbital moments and the elements' shares have a Gaussian smearing of 0.1 eV. The PAW data and the cutoff, of 528 eV, are the defaults of the DFT code."]}, "run_times": {"this_property": ["r²SCAN single point (7 atoms, 216 k-points, spin-polarised): 26 s on 4 vCPUs (Intel Xeon).", "NumPy and SciPy, dipolar sum over the spin density: 8 s on 4 vCPUs (Intel Xeon).", "r²SCAN single point with force-theorem magnetic anisotropy, continued from the converged state (7 atoms, 216 k-points, 1,728-point k-mesh for the non-self-consistent bands, spin-polarised): 3.8 min on 4 vCPUs (Intel Xeon).", "Together these used 18 vCPU-minutes."]}}